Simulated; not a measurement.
{"formula": "MnAgZn6", "space_group": "P4/mmm", "property": "magnetocrystalline anisotropy and orbital moments", "method": {"name": "r²SCAN with spin–orbit coupling, in the projected form, by second variation, summed by tetrahedra", "program": "dft", "known_error": "On 20 ferromagnetic metals in our tests, given their measured structures and orders, it had the measured easy direction for 16 and the anisotropy constant within a factor of two for 10, but another order can reverse its sign. r²SCAN has no unique form for spins that can tilt. On 60 random magnets with small cells, in the DFT code but with smearing, older PAW data and coarser k-meshes, the spin–orbit part in its multicollinear form, which we trust less, differed from the projected form's by a median of 21%, and had the other sign for 6. In the projected form, second variation came within 10% of self-consistent runs for 56 of the 58 of those that had both."}, "notes": ["The anisotropy field is 2K/M, the magnetic hardness is √(K/μ₀M²), and the bound on the energy product is for a coercivity as large as that field.", "The anisotropy is for 0 K, and includes the dipolar energy. We haven't tested the orbital moments against measurements.", "An element's sites are numbered as they come in the structure.", "The remaining notes are on the crystal's structure and ground state.", "r²SCAN can give a metal moments that are too large, or that the real one lacks, and can choose the wrong order."], "structure": {"cell": {"a": 3.972, "c": 7.282}, "sites": [["Mn", "1a", 0, 0, 0], ["Ag", "1b", 0, 0, 0.5], ["Zn", "1c", 0.5, 0.5, 0], ["Zn", "1d", 0.5, 0.5, 0.5], ["Zn", "4i", 0, 0.5, 0.2432]], "relaxed_in": "r²SCAN", "starting_structure": "a calculated one from the Alexandria database"}, "values": {"anisotropy_constant_MJ_per_m3": 0.037, "anisotropy_energy_meV_per_magnetic_atom": 0.027, "easy_axis": "c", "direction_is_clear_of_the_k_point_error": true, "anisotropy_field_T": 0.27, "magnetic_hardness_parameter": 0.62, "bound_on_the_energy_product_kJ_per_m3": 24, "spin_magnetisation_T": 0.35, "orbital_moments_μB": {"spins along c": {"Mn": 0.01}, "spins along a": {"Mn": 0.011}}}, "ground_state": {"method": "r²SCAN", "program": "dft", "energy_above_hull_meV_per_atom": 28, "magnetic_order": "ferromagnetic"}, "notes_on_the_results": {"notes": ["Spin–orbit coupling is added to the collinear state by second variation. In r²SCAN the spin moments within atomic spheres are Mn 3.58, Zn1 −0.06, Zn3 −0.03 μB.", "The easy axis is c. Spins at right angles to it, along a, cost 0.0268 meV per magnetic atom more, so K = 0.0374 MJ/m³, to within about 0.0096 from the k-points and how they are summed.", "In meV per magnetic atom, the energy along a less that along c is made of +0.059 from spin–orbit coupling in second variation with smearing, −0.002 from removing the smearing and −0.031 from the dipolar fields between the atoms (without a sample's shape). Half the change in each element's spin–orbit energy is Mn +0.016, Ag +0.043, Zn −0.001. That splits what two elements cause together equally between them, and would add up to the first part if second order were exact.", "Orbital moments are means over a site's atoms, projected on orthogonalised (Löwdin) atomic orbitals, in second variation, and positive where parallel to the atom's spin.", "The dipolar part is summed over the spin density of the run without spin–orbit coupling. It leaves out each atom's field on itself, taking an atom to be all the points that lie nearest to it. With touching spheres as the atoms, it would be −0.030 meV per magnetic atom, in place of −0.031.", "In its projected form, r²SCAN sees the spin density only along the direction that is being tested, so a tilt of the spins away from that direction has no exchange field.", "The finest k-mesh has 3,456 points. The directions' energies are summed on it by tetrahedra, which have no smearing but converge more slowly with the k-mesh. The density, the spin and orbital moments and the elements' shares have a Gaussian smearing of 0.1 eV. The PAW data and the cutoff, of 528 eV, are the defaults of the DFT code."]}, "run_times": {"this_property": ["r²SCAN single point (8 atoms, 432 k-points, spin-polarised): 28 s on 4 vCPUs (Intel Xeon).", "NumPy and SciPy, dipolar sum over the spin density: 5 s on 4 vCPUs (Intel Xeon).", "r²SCAN single point with force-theorem magnetic anisotropy, continued from the converged state (8 atoms, 432 k-points, 3,456-point k-mesh for the non-self-consistent bands, spin-polarised): 5.5 min on 4 vCPUs (Intel Xeon).", "Together these used 24 vCPU-minutes."]}}